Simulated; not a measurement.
{"formula": "Ba2La2Si4O13", "space_group": "P-1", "property": "electric field gradients and quadrupole couplings", "method": {"name": "r²SCAN", "program": "dft", "known_error": "In our tests on 74 crystals, 83 quadrupole couplings of various elements lay typically 10% from the measured ones, and within 25% four times in five, though small ones can be far off."}, "notes": ["The gradients are for atoms at rest. Vzz is the tensor's principal value of largest size. A coupling is the size of eQVzz/h, for the isotope's tabulated quadrupole moment Q (Stone, IAEA, INDC(NDS)-0833, 2021). A site's number counts its element's sites in the structure's order.", "The remaining notes are on the crystal's structure and ground state.", "The gap in r²SCAN is typically 20 to 30% too narrow, by our tests."], "caution": "Some of these results are doubtful; see the notes after them.", "structure": {"cell": {"a": 6.737, "b": 8.986, "c": 10.232, "alpha": 86.69, "beta": 73.51, "gamma": 86.55}, "sites": [["Ba", "2i", 0.2231, 0.3326, 0.0573], ["Ba", "2i", 0.2442, 0.172, 0.4222], ["La", "2i", 0.1883, 0.8906, 0.1039], ["La", "2i", 0.3087, 0.6218, 0.3989], ["Si", "2i", 0.1118, 0.4316, 0.6753], ["Si", "2i", 0.1986, 0.8773, 0.6563], ["Si", "2i", 0.3214, 0.6138, 0.8221], ["Si", "2i", 0.3933, 0.0599, 0.8129], ["O", "2i", 0.0164, 0.43, 0.3771], ["O", "2i", 0.0247, 0.7151, 0.2982], ["O", "2i", 0.0277, 0.1092, 0.2387], ["O", "2i", 0.1597, 0.4807, 0.8169], ["O", "2i", 0.1717, 0.0885, 0.9255], ["O", "2i", 0.193, 0.8739, 0.5009], ["O", "2i", 0.2094, 0.6818, 0.9666], ["O", "2i", 0.3341, 0.4021, 0.5621], ["O", "2i", 0.3314, 0.726, 0.6871], ["O", "2i", 0.3468, 0.0152, 0.6679], ["O", "2i", 0.4489, 0.4567, 0.1999], ["O", "2i", 0.4749, 0.0762, 0.1344], ["O", "2i", 0.4726, 0.7927, 0.2081]], "relaxed_in": "r²SCAN", "starting_structure": "a guess, made by putting other elements into another crystal's structure, and relaxing or resizing it with learned potentials"}, "values": {"sites": {"Ba1": {"Vzz_1e21_V_per_m2": -10.7, "asymmetry": 0.73, "isotope": "137Ba", "quadrupole_coupling_size_MHz": 61.1, "highest_NQR_line_MHz": 33.1}, "Ba2": {"Vzz_1e21_V_per_m2": -7.78, "asymmetry": 0.96, "isotope": "137Ba", "quadrupole_coupling_size_MHz": 44.4, "highest_NQR_line_MHz": 25.4}, "La1": {"Vzz_1e21_V_per_m2": 8.87, "asymmetry": 0.91, "Vzz_axis": "at 74° to its shortest bond (to O)", "isotope": "139La", "quadrupole_coupling_size_MHz": 44.2, "highest_NQR_line_MHz": 8.61}, "La2": {"Vzz_1e21_V_per_m2": -9.18, "asymmetry": 0.9, "Vzz_axis": "towards a neighbouring O", "isotope": "139La", "quadrupole_coupling_size_MHz": 45.7, "highest_NQR_line_MHz": 8.95}, "Si1": {"Vzz_1e21_V_per_m2": 2.09, "asymmetry": 0.05}, "Si2": {"Vzz_1e21_V_per_m2": 3.15, "asymmetry": 0.9}, "Si3": {"Vzz_1e21_V_per_m2": -4.08, "asymmetry": 0.73}, "Si4": {"Vzz_1e21_V_per_m2": 2.31, "asymmetry": 0.14}, "O1": {"Vzz_1e21_V_per_m2": 3.82, "asymmetry": 0.57, "isotope": "17O", "quadrupole_coupling_size_MHz": 2.37, "highest_NQR_line_MHz": 0.672}, "O2": {"Vzz_1e21_V_per_m2": 3.62, "asymmetry": 0.31, "isotope": "17O", "quadrupole_coupling_size_MHz": 2.24, "highest_NQR_line_MHz": 0.661}, "O3": {"Vzz_1e21_V_per_m2": 3.63, "asymmetry": 0.32, "isotope": "17O", "quadrupole_coupling_size_MHz": 2.25, "highest_NQR_line_MHz": 0.662}, "O4": {"Vzz_1e21_V_per_m2": 6.62, "asymmetry": 0.49, "isotope": "17O", "quadrupole_coupling_size_MHz": 4.1, "highest_NQR_line_MHz": 1.18}, "O5": {"Vzz_1e21_V_per_m2": 3.56, "asymmetry": 0.19, "isotope": "17O", "quadrupole_coupling_size_MHz": 2.2, "highest_NQR_line_MHz": 0.656}, "O6": {"Vzz_1e21_V_per_m2": 3.55, "asymmetry": 0.25, "isotope": "17O", "quadrupole_coupling_size_MHz": 2.19, "highest_NQR_line_MHz": 0.65}, "O7": {"Vzz_1e21_V_per_m2": 3.75, "asymmetry": 0.64, "isotope": "17O", "quadrupole_coupling_size_MHz": 2.32, "highest_NQR_line_MHz": 0.651}, "O8": {"Vzz_1e21_V_per_m2": 3.53, "asymmetry": 0.16, "isotope": "17O", "quadrupole_coupling_size_MHz": 2.19, "highest_NQR_line_MHz": 0.652}, "O9": {"Vzz_1e21_V_per_m2": 7.1, "asymmetry": 0.45, "isotope": "17O", "quadrupole_coupling_size_MHz": 4.4, "highest_NQR_line_MHz": 1.27}, "O10": {"Vzz_1e21_V_per_m2": 7.02, "asymmetry": 0.5, "isotope": "17O", "quadrupole_coupling_size_MHz": 4.34, "highest_NQR_line_MHz": 1.25}, "O11": {"Vzz_1e21_V_per_m2": 3.46, "asymmetry": 0.14, "isotope": "17O", "quadrupole_coupling_size_MHz": 2.14, "highest_NQR_line_MHz": 0.64}, "O12": {"Vzz_1e21_V_per_m2": 3.69, "asymmetry": 0.39, "isotope": "17O", "quadrupole_coupling_size_MHz": 2.28, "highest_NQR_line_MHz": 0.666}, "O13": {"Vzz_1e21_V_per_m2": 3.54, "asymmetry": 0.42, "isotope": "17O", "quadrupole_coupling_size_MHz": 2.19, "highest_NQR_line_MHz": 0.637}}}, "ground_state": {"method": "r²SCAN", "program": "dft", "energy_above_hull_meV_per_atom": 0, "magnetic_order": "none"}, "notes_on_the_results": {"notes": ["Where the asymmetry is near 1, Vzz's sign and axis say little."]}, "run_times": {"this_property": ["r²SCAN single point with electric field gradients (42 atoms, 72 k-points): 32 s on 16 vCPUs (AMD EPYC)."]}}